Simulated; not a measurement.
{"formula": "CsVOF3", "space_group": "Pbam", "property": "lattice thermal conductivity", "of": {"temperature_K": 600}, "method": {"name": "the phonons' Boltzmann equation with three-phonon, four-phonon and isotope scattering but none by spins, and wave-like tunnelling between branches, on forces from r²SCAN+U", "program": "The DFT code, phono3py 4.13 and FourPhonon 1.3, with our own scripts for the force constants", "known_error": "In our tests near 300 K, some in PBEsol, crystals that were too anharmonic for this method or had imaginary modes came out at 0.3 to 4 times the measured value."}, "notes": ["An element's sites are numbered in the order in which the structure lists them.", "Wavevectors q are in the reciprocal axes of the conventional cell.", "The remaining notes are on the crystal's structure and ground state.", "In our tests on five chlorides and bromides, the gap in r²SCAN with a U was up to 1.5 eV too narrow. We have tested no fluoride, whose gap may be several eV too narrow.", "r²SCAN+U can choose the wrong magnetic order, or give one to a crystal that really has none.", "A U can give moments to a compound with one d electron that really has none, as it does the metal SrVO₃, and VO₂, whose ions really pair."], "caution": "Some of these results are doubtful; see the notes after them.", "values": {"conductivity_W_per_m_K": null}, "structure": {"cell": {"a": 9.118, "b": 11.584, "c": 3.909}, "sites": [["Cs", "4g", 0.007, 0.1981, 0], ["V", "4h", 0.1777, 0.5317, 0.5], ["O", "4h", 0.165, 0.9703, 0.5], ["F", "4g", 0.1517, 0.5455, 0], ["F", "4h", 0.0451, 0.3999, 0.5], ["F", "4h", 0.2245, 0.6898, 0.5]], "relaxed_in": "r²SCAN+U (U = 1 eV on V)", "starting_structure": "a measured one from the Crystallography Open Database"}, "ground_state": {"method": "r²SCAN+U", "program": "dft", "energy_above_hull_meV_per_atom": 0, "magnetic_order": "antiferromagnetic"}, "notes_on_the_results": {"notes": ["The conductivity isn't settled, since at 600 K the calculated widths of its phonons are on average 17.8% of their frequencies, counting none as over 100%, and we trust this perturbation theory only up to 8%. Without four-phonon scattering, whose calculated rates are unsure once they are so high, the mean width would be 8.2%. The fitted force constants give no imaginary phonon.", "The solution itself came to 0.73 W/(m K), as a mean over directions. That and the figures below may be far off, and count as no values. In our tests, crystals that were too anharmonic mostly came out at 0.4 to 0.9 times their measured conductivities, but CuI at 4 times. The force constants were fitted to the forces in 30 randomly displaced supercells, with Born charges found by perturbation theory with PBEsol+U, on the crystal as relaxed in that, with a U of 2.4 eV on V.", "By direction, the solution came to 0.57 W/(m K) along a, 0.47 along b and 1.15 along c.", "The forces are those of the antiferromagnetic state that was calculated, at 0 K. Its spins or orbitals then have less symmetry than the crystal, so the fit averages the force constants over their domains, and misses the harmonic forces by 0.1%. Heat that the spins carry is left out, and so is their scattering of phonons. That scattering would lower the lattice's part, above all where the spins are disordered. In our test at 300 K, MnF₂, MnO and MnTe, and NiO and Fe₂O₃ with a U, came out at 0.7 to 1.4 times their measured conductivities, but Cr₂O₃ at 3.4 times.", "The heat capacity is 2.27 MJ/(m³ K). In displacements as large as classical thermal motion's, the cubic forces are 27% of the harmonic ones. The strongest bonds set that figure, which says little of a loosely held atom. Over all the modes, most of which carry little heat, the phonons' widths are on average 17.8% of their frequencies, and would be 8.2% without four-phonon scattering. Four-phonon collisions make 35% of the scattering of those that carry the heat.", "Half of the heat is carried by phonons below 81 cm⁻¹, and nine tenths below 404, in a spectrum that reaches 1038 and whose widest gap runs from 598 to 986. Half is carried by free paths of over 0.85 nm, in modes that hold 4.7% of the heat capacity. Half is carried by phonons that are faster than 1.9 km/s, and half by those that live longer than 0.35 ps. These medians follow whichever modes still carry the heat, so more scattering can raise them. Those figures are of the mean over directions. In the worst one, half of the heat is carried by modes that hold 0.16% of the heat capacity, and the carriers' velocities have a median component that way of 1.4 km/s, and their lifetimes a median of 3.1 ps. In the best, those are 4.1%, 2.1 km/s and 0.24 ps.", "By frequency, in steps of 100 cm⁻¹ from zero, the shares of the heat are 53, 14, 7, 15, 4 and 5%, with 1% above 600. By branch, counted from the lowest at each wavevector, the first 6 carry 12, 11, 11, 2, 2 and 1%, and the other 66 together 60%.", "These are the 8 modes with the largest shares of the heat on this mesh of 325 wavevectors, each with its number of equivalent wavevectors, its frequency, speed and lifetime, and their joint share: branch 3 at q = (1/5, 0, 0), ×2, 26 cm⁻¹, 3.3 km/s, 6.0 ps, 2.5%; branch 3 at q = (0, 1/5, 0), ×2, 16 cm⁻¹, 2.8 km/s, 11 ps, 2.3%; branch 3 at q = (1/5, 1/5, 0), ×4, 30 cm⁻¹, 2.9 km/s, 3.8 ps, 1.9%; branch 2 at q = (1/5, 1/5, 1/13), ×8, 27 cm⁻¹, 2.1 km/s, 3.1 ps, 1.4%; branch 2 at q = (0, 1/5, 1/13), ×4, 19 cm⁻¹, 2.1 km/s, 5.9 ps, 1.4%; branch 1 at q = (0, 1/5, 0), ×2, 10 cm⁻¹, 1.7 km/s, 17 ps, 1.4%; branch 1 at q = (1/5, 0, 0), ×2, 14 cm⁻¹, 1.8 km/s, 10 ps, 1.2%; branch 2 at q = (0, 0, 1/13), ×2, 13 cm⁻¹, 2.0 km/s, 8.7 ps, 1.2%. The modes nearest Γ also stand for the longer waves that the mesh misses, so their shares, and those of the lowest frequencies, depend on the mesh. The four-phonon rates are sampled at random, so the lifetime and share of a mode that is scattered mostly that way can be far off.", "It would be 54% higher without four-phonon scattering, the same with one isotope of each element, and the same by relaxation times, which treat every collision as resisting the flow. Tunnelling between modes gives 53% of it, or 0.39 W/(m K), which is left out of the shares of the heat above. Our own correction for the longest sound waves, which phono3py's mesh samples poorly, gives 4% of the conductivity. In grains of 100 nm, whose walls scatter every phonon, it is 0.71 W/(m K), or 97% as much. That includes 0.39 W/(m K) of tunnelling, which was calculated again with the walls' scattering added to the modes' widths. Of the heat in those grains, tunnelling aside, half is carried below 93 cm⁻¹ and nine tenths below 406, and the lowest three branches carry 32%. With tunnelling, the conductivity within such a grain is 0.55 W/(m K) along a, 0.45 along b and 1.14 along c. Tunnelling isn't calculated again for the mean values without four-phonon scattering and with one isotope of each element, but is held at 0.39 W/(m K).", "By the fitted force constants, the lowest optical mode at Γ is 43 cm⁻¹, with 71% of its kinetic energy on Cs and 13% on F; and the lowest mode of the waves that double the cell, at q = (0, 0, 1/2), is 22 cm⁻¹, with 45% of its kinetic energy on Cs, 41% on F (26% on F1) and 13% on O. Under 40 cm⁻¹ the fit can be off by tens of cm⁻¹, and can hide a weak instability. A mode can be low because its atoms are heavy, so these shares needn't show which atom is held most loosely.", "At 600 K its phonons are strongly damped. Heat then also shifts their frequencies, which is left out, and can change the value by a third or more. The widths and the four-phonon share may be too high, and the conductivity too low, since the crystal has stiff bonds, with phonons up to 1038 cm⁻¹, and where such bonds swing, as in a molecular ion, this method can overstate four-phonon scattering.", "A separate calculation of its harmonic spectrum, by frozen waves, found no imaginary mode at its own wavevectors."]}, "run_times": {"this_property": ["Drawing of randomly displaced supercells: 3 s on 4 vCPUs (AMD EPYC).", "r²SCAN+U single point, 34 runs (spin-polarised): from 51 s (144 atoms, 2 k-points) to 3.4 min (240 atoms, 2 k-points) on 16 vCPUs (AMD EPYC), summing to 57 min.", "PBEsol+U single point, 3 runs (48 atoms, spin-polarised): from 11 s (12 k-points) to 28 s (48 k-points) on 16 vCPUs (AMD EPYC), summing to 52 s.", "PBEsol+U search for the lowest filling of the orbitals (48 atoms, 3 k-points, spin-polarised, light settings): 36 s on 4 vCPUs (AMD EPYC).", "PBEsol+U relaxation (48 atoms, 12 k-points, spin-polarised, 8 steps): 35 s on 16 vCPUs (AMD EPYC).", "PBEsol+U single point with band energies, 2 runs (48 atoms, 48 k-points, spin-polarised): 51 s (bands at 40 k-points) and 92 s (bands at 61 k-points) on 16 vCPUs (AMD EPYC).", "PBEsol+U DFPT permittivity and Born charges with their ground state (48 atoms, 24 k-points, further k-points of its own for the field's response, spin-polarised): 2.2 min on 16 vCPUs (AMD EPYC).", "phono3py and FourPhonon, phonon Boltzmann transport with three-phonon scattering and randomly sampled four-phonon processes, after a fit of force constants to given forces (24 atoms, 325 three-phonon q-points): 4.8 min on 16 vCPUs (Intel Xeon).", "Together these used 18 vCPU-hours."]}}